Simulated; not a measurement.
{"formula": "YMg14Ni", "space_group": "Amm2", "property": "electric field gradients and quadrupole couplings", "method": {"name": "r²SCAN", "program": "our DFT code", "known_error": "In our tests on 74 crystals, 83 quadrupole couplings of various elements lay typically 10% from the measured ones, and within 25% four times in five, though small ones can be far off."}, "notes": ["The gradients are for atoms at rest. Vzz is the tensor's principal value of largest size. A coupling is the size of eQVzz/h, for the isotope's tabulated quadrupole moment Q (Stone, IAEA, INDC(NDS)-0833, 2021). A site's number counts its element's sites in the structure's order.", "The gradient at Ni is less sure than the known error says. In our repeats of gradients over 0.3 × 10²¹ V/m² that passed our other checks, our DFT code's and VASP's sizes differed by over a quarter at 17 of 48 sites of Ni and 12 of 44 of Ir, against 4% of all others."], "caution": "Some of these results are doubtful; see the notes after them.", "structure": {"cell": {"a": 10.137, "b": 6.111, "c": 11.481}, "sites": [["Y", "2a", 0, 0, 0], ["Mg", "2b", 0.5, 0, 0.0211], ["Mg", "2b", 0.5, 0, 0.5152], ["Mg", "4c", 0.2046, 0, 0.3804], ["Mg", "4c", 0.2624, 0, 0.8552], ["Mg", "4d", 0, 0.2356, 0.7457], ["Mg", "4e", 0.5, 0.2448, 0.2681], ["Mg", "8f", 0.2477, 0.2473, 0.61], ["Ni", "2a", 0, 0, 0.5434]], "relaxed_in": "r²SCAN", "starting_structure": "a calculated one from the Alexandria database"}, "values": {"sites": {"Y": {"Vzz_1e21_V_per_m2": 3.71, "asymmetry": 0.8}, "Mg1": {"Vzz_1e21_V_per_m2": 0.44, "asymmetry": 0.31, "Vzz_axis": "along a", "isotope": "25Mg", "quadrupole_coupling_size_MHz": 2.11, "highest_NQR_line_MHz": 0.621}, "Mg2": {"Vzz_1e21_V_per_m2": 0.41, "asymmetry": 0.54, "Vzz_axis": "along c", "isotope": "25Mg", "quadrupole_coupling_size_MHz": 1.96, "highest_NQR_line_MHz": 0.561}, "Mg3": {"Vzz_1e21_V_per_m2": 0.5, "asymmetry": 0.16, "Vzz_axis": "at 84° to its shortest bond (to Ni)", "isotope": "25Mg", "quadrupole_coupling_size_MHz": 2.4, "highest_NQR_line_MHz": 0.716}, "Mg4": {"Vzz_1e21_V_per_m2": -0.38, "asymmetry": 0.54, "Vzz_axis": "towards a neighbouring Y", "isotope": "25Mg", "quadrupole_coupling_size_MHz": 1.83, "highest_NQR_line_MHz": 0.522}, "Mg5": {"Vzz_1e21_V_per_m2": -1.08, "asymmetry": 0.46, "Vzz_axis": "at 47° to its shortest bond (to Ni)", "isotope": "25Mg", "quadrupole_coupling_size_MHz": 5.19, "highest_NQR_line_MHz": 1.5}, "Mg6": {"Vzz_1e21_V_per_m2": -0.38, "asymmetry": 0.56, "Vzz_axis": "at 44° to its shortest bond (to Mg)", "isotope": "25Mg", "quadrupole_coupling_size_MHz": 1.84, "highest_NQR_line_MHz": 0.523}, "Mg7": {"Vzz_1e21_V_per_m2": 0.56, "asymmetry": 0.74, "Vzz_axis": "at 45° to its shortest bond (to Mg)", "isotope": "25Mg", "quadrupole_coupling_size_MHz": 2.68, "highest_NQR_line_MHz": 0.74}, "Ni": {"Vzz_1e21_V_per_m2": -0.79, "asymmetry": 0.44, "isotope": "61Ni", "quadrupole_coupling_size_MHz": 3.08, "highest_NQR_line_MHz": 1.59}}}, "ground_state": {"method": "r²SCAN", "program": "our DFT code", "energy_above_hull_meV_per_atom": 74, "magnetic_order": "none"}, "notes_on_the_results": {"notes": ["At Mg4, a coarser mesh of k-points changes the gradient by 6%.", "At Mg6, a coarser mesh of k-points changes the gradient by 7%.", "At Y and Ni, a coarser mesh of k-points may change the gradient by up to a quarter, or by 0.04 × 10²¹ V/m² where it is small.", "The remaining notes are on the crystal's structure and ground state.", "Learned potentials relaxed some other structures of this formula and put them higher, and DFT didn't calculate them, so one may still be lower."]}, "run_times": {"this_property": ["Our DFT code, r²SCAN single point with electric field gradients, 2 runs (16 atoms): 22 s (320 k-points) and 35 s (648 k-points) on 16 vCPUs (AMD EPYC)."]}}